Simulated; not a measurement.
{"formula": "PdAsS", "space_group": "Pca2_1", "property": "plasma frequency and Fermi velocity", "method": {"name": "r²SCAN", "program": "The DFT code and BoltzTraP2 26.3.1", "known_error": "In our tests on 28 metals, its plasma frequencies missed the measured ones by 13% in the median and were mostly too high, most of all in the magnets Fe and FeSn, at 1.7 and 2.6 times the measured."}, "notes": ["BoltzTraP2 interpolated the bands from 1134 irreducible k-points. The sums over the Fermi surface are at 300 K, without spin–orbit coupling. The plasma frequency is Drude's, unscreened. All electrons are taken to have one mean free path λ, which isn't calculated. Correlations that make electrons heavier are left out."], "caution": "The crystal's structure or ground state is in some doubt; see the notes after the results.", "structure": {"cell": {"a": 5.995, "b": 5.987, "c": 5.994}, "sites": [["Pd", "4a", -0.001, 0.2492, 0], ["As", "4a", 0.1111, 0.6366, 0.1129], ["S", "4a", 0.106, 0.1419, 0.3966]], "relaxed_in": "r²SCAN", "starting_structure": "a calculated one from the Alexandria database"}, "values": {"plasma_frequency_eV": 3.37, "rms_fermi_velocity_1e5_m_per_s": 3.84, "resistivity_times_mean_free_path_1e-16_ohm_m2": 18.3, "lowest_plasma_frequency_eV": 2.91, "highest_plasma_frequency_eV": 3.99, "resistivity_times_mean_free_path_along_best_axis_1e-16_ohm_m2": 14.2, "resistivity_times_mean_free_path_along_worst_axis_1e-16_ohm_m2": 23.0}, "ground_state": {"method": "r²SCAN", "program": "dft", "energy_above_hull_meV_per_atom": 12, "magnetic_order": "none"}, "notes_on_the_results": {"notes": ["The plasma frequency is 3.99 eV along c, 3.10 along b and 2.91 along a, with a root mean square of 3.37. On their own k-mesh, these sums have 0.53 states per eV and atom at the Fermi level.", "The resistivity times λ is 14.2 × 10⁻¹⁶ Ω m² along c, 19.9 along b and 23.0 along a, with a harmonic mean of 18.3.", "The remaining notes are on the crystal's structure and ground state.", "The crystal lies 12 meV per atom above another structure of this formula, a measured one (COD 9012262) in space group P2_13."]}, "run_times": {"this_property": ["r²SCAN single point with band energies, 7 runs (12 atoms, 200 k-points): from 15 s (bands at 75 k-points) to 38 s (bands at 1,134 k-points) on 16 vCPUs (AMD EPYC), summing to 2.9 min.", "BoltzTraP2, band interpolation and Boltzmann transport, 4 runs (12 atoms, 4 bands): from 4 s (75 irreducible k-points) to 7 s (1,134 irreducible k-points) on 4 vCPUs (Intel Xeon), summing to 19 s.", "Together these used 47 vCPU-minutes."]}}